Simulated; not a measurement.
{"title": "First ligand exchange, on hydroxylated rutile SnO₂(110), with 4.7 terminal OH and 4.7 bridging OH per nm²: Sn(iPr)(NMe₂)₃ binds at O–H and loses NMe₂ as HNMe₂", "sort": "first ligand exchange", "process": "Steps of this sort occur in a precursor's half-cycle of atomic layer deposition. These molecules and this surface are one of many combinations that were calculated for comparison, and need not be a working process.", "equation": "O–H* + Sn(iPr)(NMe₂)₃ → O–Sn(iPr)(NMe₂)₂* + HNMe₂", "notation": "A star marks what is bound to the surface. iPr is isopropyl and NMe₂ is dimethylamido.", "surface": "hydroxylated rutile SnO₂(110), with 4.7 terminal OH and 4.7 bridging OH per nm²", "molecules": ["Sn(iPr)(NMe₂)₃, tris(dimethylamido)(isopropyl)tin", "HNMe₂, dimethylamine"], "series": [{"series": "on several surfaces: Sn(iPr)(NMe₂)₃ binds at X–H and loses NMe₂ as HNMe₂", "what_changes": "the surface", "here": "hydroxylated rutile SnO₂(110), with 4.7 terminal OH and 4.7 bridging OH per nm²"}, {"series": "on hydroxylated rutile SnO₂(110), with 4.7 terminal OH and 4.7 bridging OH per nm²: a precursor of Sn binds at O–H and loses NMe₂ as HNMe₂", "what_changes": "the rest of the precursor", "here": "Sn(iPr)(NMe₂)₃"}, {"series": "on hydroxylated rutile SnO₂(110), with 4.7 terminal OH and 4.7 bridging OH per nm²: Sn(iPr)(NMe₂)₃ binds at O–H and loses L as HL", "what_changes": "which ligand L reacts", "here": "NMe₂"}, {"series": "on hydroxylated rutile SnO₂(110), with 4.7 terminal OH and 4.7 bridging OH per nm²: Sn(iPr)(NMe₂)₃ loses one NMe₂ after another, the first as it arrives from the gas", "what_changes": "the number of ligands already lost", "here": 0}], "method": {"slab": "The slab was cut from the bulk crystal, with 4 trilayers, of which the lowest 2 are held. Water was split on it, at places that were sought with the learned potential PET-MAD and ranked in r²SCAN+rVV10. Its back has the same ending, which is held too. The cell has r²SCAN+rVV10's own lattice constants. Binding on this face changes with the number of layers. On the bare slab, split water is bound about 0.1 eV (6%) more weakly than with five or six. For this record DFT relaxed all but the 90 held atoms of the slab's 180 (Sn₄₈H₂₄O₁₀₈), in a periodic cell of 11.71 by 11.71 Å at 70° (1.29 nm²) that is 35 Å high.", "dft": "Plane-wave PAW DFT in our DFT code, with a cutoff of 540 eV (around which the plane waves fade out), the Γ point alone, Gaussian smearing of 0.01 eV and a dipole correction. Each gas is one molecule in a box, at the same cutoff. Structures were converged on r²SCAN+rVV10's own forces, to 0.03 eV/Å unless a doubt says otherwise, by our optimiser, in which a learned potential only chooses the next point. Each energy is then a single point with a search for lower electronic states, magnetic ones included. The values in HSE06-D3(BJ), rev-vdW-DF2 and RPBE are such single points on r²SCAN+rVV10's structures, and not those methods' own minima or saddles. RPBE has no dispersion term, so can put a state that dispersion binds, as it does a large adsorbed molecule, far too high.", "search": "Paths were searched with the potential PET-MAD (PET-MAD-S 1.6, learned from r²SCAN without spin), with D3(BJ) added. From 28 choices of reacting atoms it relaxed 224 poses with the bonds half made, tried to climb from 35 of them to saddles, and drove the bonds from 20 other starts, and found 27 paths, repeats included. The choices were of these sorts: at an OH bonded to one Sn, with that group's own hydrogen; at an OH bonded to two Sn, with that group's own hydrogen; at an OH bonded to two Sn, with the proton of a neighbour, an OH bonded to one Sn; at an OH bonded to one Sn, with the proton of a neighbour, an OH bonded to one Sn; at an OH bonded to one Sn, with the proton of a neighbour, an OH bonded to two Sn; at an OH bonded to two Sn, with the proton of a neighbour, an OH bonded to two Sn; at an OH bonded to two Sn, with that group's own hydrogen, from a start that also touches an OH bonded to one Sn; at an OH bonded to one Sn, with that group's own hydrogen, from a start that also touches an OH bonded to two Sn; and 3 more. A second learned potential made 187 further searches for saddles and relaxed 200 poses of the adsorbed gas. The path that is given began as the second potential's proposal. 8 of the lowest paths were then tried in DFT. The record gives one that runs downhill from the gas if there is one, and otherwise the lowest, preferring those without side reactions. Each saddle has a negative curvature in DFT, and was followed down on both sides. A lower path, or another reaction altogether, may exist. Any barrier between the gas and the path's start wasn't searched for in DFT.", "zero_point_terms": "They are harmonic, from the vibrations of 22 atoms at and around the reacting bonds, with all the others held. Each is for r²SCAN+rVV10's own states, and needn't suit a method whose value is between others. None is given for a value whose free molecule isn't wholly among those atoms.", "warnings": "The optimiser's points go through the program's interface for dynamics, which can warn of a trajectory's energy whenever the search jumps to an unrelated structure. A real change of electronic state at a given structure shows against its single point, and is then listed as a doubt."}, "known_errors": ["This sort of step missed our check against measurements. Against 4 measured apparent activation energies, of silanes with silica's OH and of water with Al–CH₃, with zero-point terms added, r²SCAN+rVV10 was off by 0.27 eV on average (31% of their mean size), and too low in 2. On the same structures the error was 0.26 eV (30%) in HSE06-D3(BJ), 0.28 eV (33%) in rev-vdW-DF2, 0.48 eV (56%) in RPBE. Of 5 differences over 0.3 eV between those cases, r²SCAN+rVV10 had the right sign in 3, and was off by 0.45 eV (55%) on average. One reference was measured in supercritical CO₂, and one is our slope through two measured rates. No barrier of a metal precursor, or on a nitride, was checked. As a rough test of energies, one molecule's ligand exchanges in r²SCAN+rVV10 released this share of a whole cycle's measured heat, which includes the film's condensation: 72% for Al₂O₃.", "In 97 random steps of this kind, searched with one potential, a second search with twice the tries found a path more than 0.1 eV lower, or one with no barrier, in 16, where barriers averaged 0.9 eV. Three slower ones hadn't ended, and neither search can find a mechanism that wasn't among its routes.", "On our structures, mostly of non-metals, VASP's single points repeated 133 of r²SCAN+rVV10's barriers to 0.008 eV on average (1% of their mean size), and 159 reaction energies to 0.012 eV (1%). A finer k-mesh moved such values by under 0.01 eV on average (under 1%), and by 0.17 eV at most.", "Energies are electronic ones, extrapolated to no smearing, with no zero-point, thermal or entropy terms and no spin–orbit coupling. They hold for this slab and coverage, and the slab's size wasn't varied for this case."], "doubts": ["Some of these results are doubtful; see the notes after them."], "reacting_bonds": {"site_and_mechanism": "at an OH bonded to one Sn, with that group's own hydrogen, from a start that also touches an O atom bonded to three Sn (as the search began, since a pair that it drew together doesn't meet on the path)", "bonds_to_form": ["H180–N202", "Sn181–O171"], "bonds_to_break": ["O171–H180"], "pairs_that_the_search_drew_together": ["Sn181–O152"], "bonds_free_to_break_or_stay": ["Sn181–N202"]}, "outcome": "One saddle was found on the path. The path's largest rise is from the path's end to the products apart.", "values": [{"quantity": "barrier", "definition": "The energy of the saddle less that of the path's start.", "eV": {"r²SCAN+rVV10": 0.06, "HSE06-D3(BJ)": 0.08, "rev-vdW-DF2": 0.04, "RPBE": 0.09}, "agreement": "The slab's 3 methods with dispersion span 0.04 eV.", "zero_point_term_to_add_eV": {"r²SCAN+rVV10": -0.11}}, {"quantity": "saddle's energy from the gas", "definition": "The energy of the saddle less that of the reactants apart. It's negative where the saddle lies below the gas's level.", "eV": {"r²SCAN+rVV10": -1.11, "HSE06-D3(BJ)": -1.12, "rev-vdW-DF2": -1.02, "RPBE": 0.67}, "agreement": "The slab's 3 methods with dispersion agree on the sign, and span 0.10 eV, or 9% of r²SCAN+rVV10's value. RPBE, without dispersion, has the opposite sign to r²SCAN+rVV10."}, {"quantity": "reverse barrier", "definition": "The energy of the saddle less that of the path's end.", "eV": {"r²SCAN+rVV10": 0.61, "HSE06-D3(BJ)": 0.57, "rev-vdW-DF2": 0.47, "RPBE": 0.36}, "agreement": "The slab's 3 methods with dispersion span 0.14 eV, or 23% of r²SCAN+rVV10's value.", "zero_point_term_to_add_eV": {"r²SCAN+rVV10": -0.21}}, {"quantity": "largest rise", "definition": "Each method's own largest rise from one state to a later one, between the reactants and the products, among the states that it calculated. In r²SCAN+rVV10 it's from the path's end to the products apart.", "eV": {"r²SCAN+rVV10": 0.61, "HSE06-D3(BJ)": 0.5, "rev-vdW-DF2": 0.49, "RPBE": 0.67}, "agreement": "The slab's 3 methods with dispersion span 0.12 eV, or 20% of r²SCAN+rVV10's value.", "zero_point_term_to_add_eV": {"r²SCAN+rVV10": -0.12}}, {"quantity": "adsorption energy", "definition": "The energy of the path's start less that of the reactants apart. It's negative where the gas binds, before it reacts. Only places near the reacting sites were searched.", "eV": {"r²SCAN+rVV10": -1.17, "HSE06-D3(BJ)": -1.2, "rev-vdW-DF2": -1.07, "RPBE": 0.58}, "agreement": "The slab's 3 methods with dispersion agree on the sign, and span 0.13 eV, or 11% of r²SCAN+rVV10's value. RPBE, without dispersion, has the opposite sign to r²SCAN+rVV10."}, {"quantity": "reaction energy", "definition": "The energy of the products apart less that of the reactants apart. It's negative where the step releases energy. The surface after was relaxed from this path's end, and may not be in its lowest form.", "eV": {"r²SCAN+rVV10": -1.11, "HSE06-D3(BJ)": -1.19, "rev-vdW-DF2": -1.0, "RPBE": 0.0}, "agreement": "The slab's 3 methods with dispersion agree on the sign, and span 0.19 eV, or 17% of r²SCAN+rVV10's value."}, {"quantity": "reaction energy to the lowest product found", "definition": "The same equation's energy, to the lowest product of a separate search over sites and conformers, which a learned potential proposed and DFT relaxed. No path to that product was calculated. This case's series take this value. Its route or site, before it relaxed: at an OH bonded to one Sn, with the proton of a neighbour, an OH bonded to two Sn. In it O161 is bonded to H175, Sn147 and Sn150; O174 is bonded to Sn181 and Sn144; H175 is bonded to O161; Sn181 is bonded to O174, N211, N193 and C183.", "eV": {"r²SCAN+rVV10": -1.22, "HSE06-D3(BJ)": -1.32, "rev-vdW-DF2": -1.1, "RPBE": -0.11}, "agreement": "The slab's 3 methods with dispersion agree on the sign, and span 0.22 eV, or 18% of r²SCAN+rVV10's value. RPBE, without dispersion, has the same sign as r²SCAN+rVV10."}, {"quantity": "reaction energy before anything leaves", "definition": "The energy of the path's end less that of the reactants apart.", "eV": {"r²SCAN+rVV10": -1.72, "HSE06-D3(BJ)": -1.69, "rev-vdW-DF2": -1.49, "RPBE": 0.3}, "agreement": "The slab's 3 methods with dispersion agree on the sign, and span 0.23 eV, or 13% of r²SCAN+rVV10's value. RPBE, without dispersion, has the opposite sign to r²SCAN+rVV10."}, {"quantity": "desorption energy of what leaves", "definition": "The energy of the products apart less that of the path's end. It includes the surface's relaxation afterwards, and no barrier to it was searched for.", "eV": {"r²SCAN+rVV10": 0.61, "HSE06-D3(BJ)": 0.5, "rev-vdW-DF2": 0.49, "RPBE": -0.3}, "agreement": "The slab's 3 methods with dispersion agree on the sign, and span 0.12 eV, or 20% of r²SCAN+rVV10's value. RPBE, without dispersion, has the opposite sign to r²SCAN+rVV10.", "zero_point_term_to_add_eV": {"r²SCAN+rVV10": -0.12}}], "rate_constants": {"about": "log₁₀ of rates in s⁻¹ over one saddle at one site, by harmonic transition-state theory. Each takes its method's energies, and r²SCAN+rVV10's quantum vibrations of the atoms that the zero-point terms cover, with those under 50 cm⁻¹ raised to that. The spread is that of the methods with dispersion. It isn't the whole error, since tunnelling, other paths, anharmonic motion and the other atoms' entropy are left out. None is given where a barrier is too low for the theory, or from a molecule that the method binds by under 3kT. They haven't been checked against measurements, and aren't rates of growth or etching.", "tables": [{"of": "Backwards from the path's end over the saddle. The molecule can desorb instead, so this doesn't rank gases by how readily they react.", "rates": [{"celsius": 100, "log10_per_second": {"r²SCAN+rVV10": 7.2, "HSE06-D3(BJ)": 7.7, "rev-vdW-DF2": 9.1, "RPBE": null}, "spread_in_decades": 1.9}, {"celsius": 200, "log10_per_second": {"r²SCAN+rVV10": 8.3, "HSE06-D3(BJ)": 8.8, "rev-vdW-DF2": 9.8, "RPBE": null}, "spread_in_decades": 1.5}, {"celsius": 300, "log10_per_second": {"r²SCAN+rVV10": 9.1, "HSE06-D3(BJ)": 9.4, "rev-vdW-DF2": 10.3, "RPBE": null}, "spread_in_decades": 1.2}, {"celsius": 400, "log10_per_second": {"r²SCAN+rVV10": 9.6, "HSE06-D3(BJ)": 9.9, "rev-vdW-DF2": 10.7, "RPBE": null}, "spread_in_decades": 1.1}]}]}, "states": {"about": "All of these are r²SCAN+rVV10's, unless a key names another method. An atom's number is its place in the cell, and a bonded neighbour is any atom within about 1.3 times the sum of the covalent radii, which at a saddle can be a mere contact. Energies count from the surface before the step, with any arriving gas far away. An imaginary wavenumber is from DFT's curvature along a direction that the optimiser's model gave, so its size is a lower limit. Stiff vibrations are the harmonic ones above 1300 cm⁻¹, of the atoms around the reacting bonds alone. A slab's gap and edges are those of the whole thin slab at its k-points, surface states and underside included, so they aren't the material's own. Where a molecule has no bound empty level, its LUMO is a state of its box. The dipole is the whole cell's, and is positive where its positive end is on top.", "in_order": [{"state": "the surface before the step", "is": "a minimum", "lengths_Å": {"O171–H180": 0.97}, "stiff_vibrations_per_cm": [3003, 3734], "bonded_neighbours_Å": {"O152": "Sn149 2.05, Sn139 2.09, Sn140 2.09", "O171": "H180 0.97, Sn140 2.02", "H180": "O171 0.97"}, "bader_charges_e": {"O152": -1.31, "O171": -1.24, "H180": 0.59}, "gap_eV": {"r²SCAN+rVV10": 2.29, "HSE06-D3(BJ)": 3.39}, "band_edges_from_the_vacuum_eV": {"r²SCAN+rVV10": {"highest_filled": -7.49, "lowest_empty": -5.2}, "HSE06-D3(BJ)": {"highest_filled": -8.39, "lowest_empty": -5.0}}, "dipole_e_Å": -0.01}, {"state": "the arriving gas", "is": "a molecule of SnC₉H₂₅N₃", "lengths_Å": {"Sn181–N202": 2.04}, "bonded_neighbours_Å": {"Sn181": "N193 2.03, N211 2.04, N202 2.04, C183 2.17", "N202": "C203 1.45, C201 1.45, Sn181 2.04"}, "bader_charges_e": {"Sn181": 1.97, "N202": -1.23}, "homo_lumo_gap_eV": {"r²SCAN+rVV10": 3.98, "HSE06-D3(BJ)": 4.62}}, {"state": "the path's start", "is": "a minimum", "energy_eV": -1.17, "lengths_Å": {"H180–N202": 1.7, "Sn181–O171": 3.46, "O171–H180": 1.01, "Sn181–O152": 4.82, "Sn181–N202": 2.09}, "bonded_neighbours_Å": {"O152": "Sn149 2.06, Sn139 2.09, Sn140 2.10", "O171": "H180 1.01, Sn140 1.99", "H180": "O171 1.01", "Sn181": "N211 2.05, N193 2.06, N202 2.09, C183 2.16", "N202": "C201 1.46, C203 1.47, Sn181 2.09"}, "bader_charges_e": {"O152": -1.31, "O171": -1.29, "H180": 0.62, "Sn181": 1.94, "N202": -1.2, "sum over the atoms from the gas": 0.12}, "gap_eV": {"r²SCAN+rVV10": 0.15, "HSE06-D3(BJ)": 0.95}, "dipole_e_Å": 0.41}, {"state": "the saddle", "is": "a saddle", "energy_eV": -1.11, "lengths_Å": {"H180–N202": 1.59, "Sn181–O171": 3.48, "O171–H180": 1.04, "Sn181–O152": 4.78, "Sn181–N202": 2.1}, "angles_deg": {"O171–H180–N202": 166, "Sn181–N202–H180": 100, "H180–O171–Sn181": 45, "N202–Sn181–O171": 48}, "imaginary_wavenumber_per_cm": 755, "bonded_neighbours_Å": {"O152": "Sn149 2.06, Sn140 2.10, Sn139 2.10", "O171": "H180 1.04, H168 1.25, Sn140 2.03", "H180": "O171 1.04", "Sn181": "N211 2.04, N193 2.05, N202 2.10, C183 2.16", "N202": "C201 1.46, C203 1.47, Sn181 2.10"}, "bader_charges_e": {"O152": -1.31, "O171": -1.29, "H180": 0.62, "Sn181": 1.94, "N202": -1.2}, "gap_eV": {"r²SCAN+rVV10": 0.39, "HSE06-D3(BJ)": 1.24}, "dipole_e_Å": 0.54, "other_bonds_since_the_reactants": "H168–O171 formed"}, {"state": "the path's end", "is": "a minimum", "energy_eV": -1.72, "lengths_Å": {"H180–N202": 1.03, "Sn181–O171": 2.5, "O171–H180": 2.39, "Sn181–O152": 4.56, "Sn181–N202": 2.23}, "bonded_neighbours_Å": {"O152": "Sn149 2.04, Sn140 2.10, Sn139 2.10", "O171": "H168 0.98, Sn140 2.05, Sn181 2.50", "H180": "N202 1.03", "Sn181": "N193 2.04, N211 2.06, N202 2.23, C183 2.18, O171 2.50", "N202": "H180 1.03, C201 1.47, C203 1.48, Sn181 2.23"}, "bader_charges_e": {"O152": -1.31, "O171": -1.28, "H180": 0.48, "Sn181": 1.99, "N202": -1.14}, "gap_eV": {"r²SCAN+rVV10": 0.59, "HSE06-D3(BJ)": 1.46}, "dipole_e_Å": 0.72, "other_bonds_since_the_reactants": "H168–O171 formed, and O160–H168 parted"}, {"state": "the surface after the step", "is": "a minimum", "lengths_Å": {"Sn181–O171": 2.04, "Sn181–O152": 4.36}, "stiff_vibrations_per_cm": [1362, 2488, 3077], "bonded_neighbours_Å": {"O152": "Sn149 2.06, Sn140 2.09, Sn139 2.11", "O171": "H168 1.03, Sn181 2.04, Sn140 2.09", "Sn181": "N211 2.03, N193 2.07, O171 2.04, C183 2.17"}, "bader_charges_e": {"O152": -1.3, "O171": -1.31, "Sn181": 1.98}, "gap_eV": {"r²SCAN+rVV10": 0.59, "HSE06-D3(BJ)": 1.46}, "band_edges_from_the_vacuum_eV": {"r²SCAN+rVV10": {"highest_filled": -4.99, "lowest_empty": -4.41}, "HSE06-D3(BJ)": {"highest_filled": -5.65, "lowest_empty": -4.19}}, "dipole_e_Å": 0.56, "other_bonds_since_the_reactants": "H168–O171 formed, and O160–H168 parted"}, {"state": "the leaving gas", "is": "a molecule of C₂H₇N", "lengths_Å": {"H180–N202": 1.01}, "bonded_neighbours_Å": {"H180": "N202 1.01", "N202": "H180 1.01, C201 1.45, C203 1.45"}, "bader_charges_e": {"H180": 0.34, "N202": -1.03}, "homo_lumo_gap_eV": {"r²SCAN+rVV10": 5.15, "HSE06-D3(BJ)": 5.61}}]}, "structures": {"about": "Positions in Å of the reacting groups and the atoms that hold them, with the vacuum along +z. The slab is periodic in its plane, so two bonded atoms may be printed a cell apart. The minima and saddles are r²SCAN+rVV10's.", "the path's start": "Sn139 11.13 11.99 18.53; Sn140 8.51 10.15 18.53; Sn149 11.76 8.30 18.42; O152 10.60 9.97 18.69; H168 7.27 11.96 20.18; O171 8.26 10.74 20.42; H180 8.05 10.10 21.17; Sn181 9.82 10.12 23.44; C182 12.78 10.18 22.70; C183 11.58 9.25 22.55; C184 11.89 7.84 23.05; H185 13.00 10.38 23.75; H186 13.67 9.70 22.27; H187 12.64 11.12 22.18; H188 11.31 9.20 21.49; H189 12.21 7.86 24.10; H190 12.72 7.42 22.48; H191 11.05 7.16 22.96; C192 8.45 12.77 22.86; N193 9.74 12.11 22.96; C194 10.71 12.99 23.60; H195 8.06 13.10 23.84; H196 8.53 13.67 22.23; H197 7.71 12.12 22.40; H198 10.39 13.33 24.60; H199 11.68 12.50 23.71; H200 10.86 13.89 22.99; C201 6.89 9.48 23.51; N202 8.07 9.28 22.67; C203 8.20 7.87 22.30; H204 6.93 8.89 24.44; H205 6.00 9.19 22.95; H206 6.79 10.54 23.78; H207 9.07 7.73 21.66; H208 7.32 7.56 21.74; H209 8.31 7.21 23.18; C210 8.99 10.96 26.23; N211 9.79 10.01 25.49; C212 9.76 8.69 26.11; H213 9.41 11.11 27.23; H214 7.94 10.65 26.35; H215 9.00 11.93 25.73; H216 10.33 7.97 25.52; H217 10.20 8.73 27.11; H218 8.74 8.30 26.22", "the saddle": "Sn139 11.14 11.98 18.52; Sn140 8.51 10.15 18.50; Sn149 11.76 8.30 18.42; O152 10.59 9.97 18.72; H168 7.41 11.75 20.19; O171 8.18 10.80 20.40; H180 8.00 10.18 21.23; Sn181 9.80 10.20 23.43; C182 12.77 10.25 22.69; C183 11.56 9.32 22.54; C184 11.87 7.92 23.05; H185 12.99 10.46 23.74; H186 13.65 9.77 22.25; H187 12.63 11.19 22.16; H188 11.29 9.27 21.48; H189 12.18 7.94 24.09; H190 12.70 7.50 22.47; H191 11.02 7.23 22.95; C192 8.42 12.86 22.85; N193 9.71 12.19 22.95; C194 10.69 13.07 23.57; H195 8.04 13.19 23.83; H196 8.51 13.75 22.22; H197 7.68 12.21 22.38; H198 10.38 13.41 24.57; H199 11.66 12.58 23.67; H200 10.84 13.96 22.95; C201 6.86 9.57 23.44; N202 8.05 9.39 22.60; C203 8.20 7.97 22.25; H204 6.91 8.98 24.37; H205 5.98 9.26 22.88; H206 6.74 10.62 23.71; H207 9.08 7.84 21.61; H208 7.32 7.64 21.69; H209 8.32 7.33 23.14; C210 8.93 11.02 26.20; N211 9.73 10.06 25.47; C212 9.69 8.74 26.08; H213 9.34 11.15 27.22; H214 7.88 10.72 26.32; H215 8.95 11.99 25.71; H216 10.27 8.02 25.50; H217 10.13 8.78 27.09; H218 8.67 8.35 26.19", "the path's end": "Sn139 11.14 11.98 18.50; Sn140 8.53 10.14 18.52; Sn149 11.77 8.29 18.42; O152 10.61 9.96 18.67; H168 7.90 11.27 20.60; O171 8.44 10.45 20.55; H180 6.89 9.04 21.69; Sn181 9.06 10.16 22.95; C182 12.06 10.57 22.79; C183 11.04 9.55 22.29; C184 11.47 8.14 22.70; H185 12.10 10.60 23.88; H186 13.05 10.28 22.42; H187 11.86 11.57 22.41; H188 10.96 9.60 21.20; H189 11.70 8.10 23.77; H190 12.40 7.90 22.17; H191 10.75 7.37 22.46; C192 7.01 12.39 22.84; N193 8.44 12.09 22.83; C194 9.22 13.13 23.49; H195 6.59 12.46 23.86; H196 6.83 13.34 22.33; H197 6.45 11.64 22.29; H198 8.95 13.28 24.54; H199 10.28 12.90 23.44; H200 9.06 14.08 22.96; C201 6.36 8.74 23.63; N202 7.37 8.76 22.56; C203 7.90 7.41 22.29; H204 6.83 8.41 24.56; H205 5.56 8.05 23.36; H206 5.95 9.74 23.77; H207 8.62 7.46 21.48; H208 7.09 6.74 21.99; H209 8.38 7.02 23.19; C210 8.23 10.66 25.87; N211 9.03 9.84 24.99; C212 9.43 8.61 25.63; H213 8.80 10.97 26.76; H214 7.33 10.12 26.24; H215 7.89 11.56 25.37; H216 9.98 7.97 24.94; H217 10.09 8.81 26.50; H218 8.57 8.03 26.02"}, "notes_on_the_results": {"doubts": ["By the path's end, O160–H168 parted too. The equation doesn't show that, and the energies include it.", "Another proposed path, which might be lower, came to nothing in DFT. A fragment took another site first.", "One of the potential's lowest adsorbed complexes reacted as DFT relaxed it, by this step or another, so there may be a way with no barrier, or a deeper well before the saddle."]}, "run_times": ["search for the step's paths with the learned potential PET-MAD and D3(BJ) (218 atoms): 13,650 s on 16 vCPUs (Intel Xeon).", "first guesses at the step's saddles with the learned potential PET-MAD and D3(BJ) (218 atoms): 1,161 s on 16 vCPUs (AMD EPYC).", "searches for saddles and their ends with a learned potential, and not DFT, 3 runs (218 atoms): 55 to 514 s each on one shared H100.", "turning groups about their bonds, with no energies: 5 s on 4 vCPUs (AMD EPYC).", "relaxations with a learned potential, and not DFT, 2 runs (208 to 218 atoms): 34 to 62 s each on one shared H100.", "checks of the proposed structures with the learned potential PET-MAD and D3(BJ), 2 runs (218 atoms): 96 to 1,001 s each on 8 vCPUs (AMD EPYC, Intel Xeon).", "r²SCAN+rVV10 relaxation in our DFT code, with the learned potential PET-MAD choosing the steps, 11 runs (180 to 218 atoms): 66 to 417 s each on 16 vCPUs (AMD EPYC, Intel Xeon).", "r²SCAN+rVV10 single point in our DFT code, with a search for lower electronic states, 14 runs (180 to 218 atoms): 106 to 427 s each on 16 vCPUs (AMD EPYC, Intel Xeon).", "r²SCAN+rVV10 relaxation of a molecule in our DFT code, with the learned potential PET-MAD choosing the steps (38 atoms): 47 s on 16 vCPUs (AMD EPYC).", "r²SCAN+rVV10 single point of a molecule in our DFT code, with a search for lower electronic states (38 atoms): 33 s on 16 vCPUs (AMD EPYC).", "r²SCAN+rVV10 search for saddles and their ends in our DFT code, with the learned potential PET-MAD choosing the steps (218 atoms): 10,844 s on 16 vCPUs (AMD EPYC).", "search for the lowest product with the learned potential PET-MAD and D3(BJ) (218 atoms): 923 s on 16 vCPUs (Intel Xeon).", "relaxations with the learned potential PET-MAD and D3(BJ) (208 atoms): 241 s on 16 vCPUs (Intel Xeon).", "r²SCAN+rVV10 relaxation of a molecule in our DFT code, with the learned potential PET-MAD choosing the steps, 2 runs (10 atoms): 29 s each on 8 vCPUs (AMD EPYC).", "r²SCAN+rVV10 single point of a molecule in our DFT code, with a search for lower electronic states, 2 runs (10 atoms): 22 to 30 s each on 8 vCPUs (AMD EPYC).", "rev-vdW-DF2 single point in our DFT code, with a search for lower electronic states, 2 runs (180 to 208 atoms): 101 to 168 s each on 16 vCPUs (AMD EPYC).", "RPBE single point in our DFT code, with a search for lower electronic states, 2 runs (180 to 208 atoms): 76 to 91 s each on 16 vCPUs (AMD EPYC).", "HSE06-D3(BJ) single point in our DFT code, with a search for lower electronic states (208 atoms): 23 s on one H100.", "rev-vdW-DF2 single point of a molecule in our DFT code, with a search for lower electronic states (38 atoms): 78 s on 16 vCPUs (Intel Xeon).", "RPBE single point of a molecule in our DFT code, with a search for lower electronic states (38 atoms): 47 s on 16 vCPUs (Intel Xeon).", "HSE06-D3(BJ) single point of a molecule in our DFT code, with a search for lower electronic states (38 atoms): 170 s on 16 vCPUs (Intel Xeon).", "rev-vdW-DF2 single point of a molecule in our DFT code, with a search for lower electronic states (10 atoms): 16 s on 8 vCPUs (AMD EPYC).", "RPBE single point of a molecule in our DFT code, with a search for lower electronic states (10 atoms): 7 s on 8 vCPUs (AMD EPYC).", "HSE06-D3(BJ) single point of a molecule in our DFT code, with a search for lower electronic states (10 atoms): 19 s on 8 vCPUs (AMD EPYC).", "HSE06-D3(BJ) single point in our DFT code, with a search for lower electronic states (180 atoms): 17 s on one H200.", "rev-vdW-DF2 single points on 4 structures in our DFT code, with a search for lower electronic states (218 atoms): 414 s on 16 vCPUs (AMD EPYC).", "RPBE single points on 4 structures in our DFT code, with a search for lower electronic states (218 atoms): 535 s on 16 vCPUs (Intel Xeon).", "HSE06-D3(BJ) single points on 4 structures in our DFT code, with a search for lower electronic states (218 atoms): 88 s on one H100.", "r²SCAN+rVV10 force constants by finite differences in our DFT code, 6 runs (38 to 218 atoms): 492 to 1,817 s each on 16 vCPUs (AMD EPYC).", "r²SCAN+rVV10 force constants by finite differences in our DFT code (10 atoms): 170 s on 8 vCPUs (AMD EPYC)."]}